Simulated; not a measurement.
{"formula": "Ta5WMn4", "space_group": "P4/mmm", "property": "orbital make-up of the electronic states", "method": {"name": "r²SCAN, with Löwdin's projections of the states", "program": "our DFT code", "known_error": "In our tests on 61 crystals, our DFT code and VASP agreed within 0.05 eV on a centre and 1 point on a share nine times in ten, but another choice of orbitals often changes a share by 10 to 60% of itself, and typically moves a centre by 0.1 eV, or by 0.3 for an early metal's d and 0.7 for a metal's p."}, "notes": ["Our DFT code projects the states on free atoms' orbitals, made orthogonal by Löwdin's method, and our own script averages over energy, so counts and shares are approximate.", "A shell's centre is the mean energy of the middle 80% of its filled states, over all its element's atoms, and its marks are the means around their 10% and 90% points. Its count includes its share of the bonds, so a formally empty shell has one too.", "Energies are from the Fermi level, and states are counted down to −12 eV, or −17 for Ta 5d and W 5d. A shell may have gaps between its marks, so its centre is a mean and needn't be a level. Weight in a distant band can pull a mark far out, and the centre too.", "Densities of states are of both spins, and are converged to about 5%, except beside narrow peaks and in dips. Those at the Fermi level are averaged over about 0.1 eV, so beside a steep edge they take in its tail.", "The rest of the states lies in shells that aren't named, such as most elements' outer s, or in no orbital, as between the atoms. Most metals' empty p shells aren't projected on, so their neighbours' counts and shares take in part of that weight.", "These states are calculated without spin–orbit coupling, which would split Ta 5d and W 5d."], "structure": {"cell": {"a": 3.081, "c": 15.508}, "sites": [["Ta", "1a", 0, 0, 0], ["Ta", "2g", 0, 0, 0.1952], ["Ta", "2g", 0, 0, 0.3912], ["W", "1d", 0.5, 0.5, 0.5], ["Mn", "2h", 0.5, 0.5, 0.0976], ["Mn", "2h", 0.5, 0.5, 0.2927]], "relaxed_in": "r²SCAN", "starting_structure": "a calculated one from the Alexandria database"}, "values": {"filled_shells": {"Ta 5d": {"electrons_per_atom": 4.0, "centre_eV": -2.7, "lower_mark_eV": -4.6, "upper_mark_eV": -1.1}, "W 5d": {"electrons_per_atom": 5.0, "centre_eV": -2.41, "lower_mark_eV": -4.6, "upper_mark_eV": -0.6}, "Mn 3d": {"electrons_per_atom": 6.0, "centre_eV": -1.84, "lower_mark_eV": -3.6, "upper_mark_eV": -0.8}}, "states_at_the_fermi_level_per_eV_per_atom": 0.51, "mean_states_per_eV_per_atom_in_ranges_from_the_fermi_level": {"−1.5 to 0 eV": 1.16, "−0.3 to 0 eV": 0.46, "0 to 0.3 eV": 0.37, "0 to 1.5 eV": 0.86}, "shares_at_the_fermi_level_percent": {"Mn 3d": 36, "W 5d": 27, "Ta 5d": 23, "the rest": 14}, "states_at_the_fermi_level_per_eV_per_atom_of_its_element": {"Ta 5d": 0.23, "W 5d": 1.38, "Mn 3d": 0.47}}, "ground_state": {"method": "r²SCAN", "program": "our DFT code", "energy_above_hull_meV_per_atom": 41, "magnetic_order": "none"}, "notes_on_the_results": {"notes": ["Within 1.5 eV of the Fermi level the density of states, per eV and atom and averaged over about 0.1 eV, is highest (2.20) at −1.25 eV. It stays above half of that from −2.58 to −0.83 eV, which reaches beyond those 1.5 eV. Within 1.5 eV of the Fermi level it is lowest (0.21) at +0.35 eV."]}, "run_times": {"this_property": ["Our DFT code, r²SCAN single point with density of states (10 atoms, 432 k-points, 2,205-point k-mesh for the density of states): 17 s on 16 vCPUs (AMD EPYC)."]}}